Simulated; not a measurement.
{"formula": "NiNb2O6", "space_group": "Pbcn", "property": "relaxed structure and ground state", "method": {"name": "HSEsol", "program": "dft", "in_general": "The crystal is relaxed with density functional theory in a plane-wave PAW code, using HSEsol, a hybrid of PBEsol with a quarter of exact exchange at short range, with spin. DFT starts from a learned potential's guess (PET-MAD or PET-OMat) where that lies near the starting structure, and from the starting structure too where the guess goes far. A few collinear magnetic orders are tried wherever a moment survives, and the relaxation keeps the starting symmetry unless such an order lowers it. All this is at 0 K, for perfectly ordered crystals, without zero-point energy, spin–orbit coupling, a Hubbard U or long-range dispersion forces. Here r²SCAN relaxes each crystal first and searches its magnetic orders. HSEsol then relaxes it again on a coarser k-mesh, and its energy is corrected to the usual mesh by the change that r²SCAN shows between the two. In HSE06, where we tested it, that leaves an error of about 2 meV per atom in an insulator, and up to 20 in a metal. Where both functionals give a crystal no moments and a gap of over 0.15 eV, and r²SCAN shows that the coarser mesh displaces its structure, that is corrected in the same way.", "caveats": ["Elemental Ni's magnetic order and energy are in doubt, since its d orbitals have several states. In our tests in HSE06, a ferromagnet of lower symmetry lay 0.05 eV per atom below the cubic one that was compared.", "HSEsol keeps HSE06's screening length, which HSE06's authors chose partly by its agreement with 13 solids' measured band gaps, and this crystal may have been among them."]}, "notes": ["Elemental Ni's magnetic order and energy are in doubt, since its d orbitals have several states. In our tests in HSE06, a ferromagnet of lower symmetry lay 0.05 eV per atom below the cubic one that was compared."], "values": {"volume_Å3_per_atom": 10.84, "density_g_per_cm3": 5.8, "formation_energy_eV_per_atom": -2.555, "band_gap_eV": 4.05, "least_direct_gap_eV": 4.35, "magnetic_order": "ferromagnetic", "net_spin_moment_μB_per_formula_unit": 2.0, "largest_atomic_spin_moment_μB": 1.7}, "structure": {"cell": {"a": 13.941, "b": 5.63, "c": 4.97}, "sites": [["Ni", "4c", 0, 0.1534, 0.25], ["Nb", "8d", 0.1587, 0.3178, 0.7451], ["O", "8d", 0.0785, 0.116, 0.9112], ["O", "8d", 0.0946, 0.3923, 0.42], ["O", "8d", 0.2438, 0.3774, 0.0749]], "relaxed_in": "HSEsol", "starting_structure": "a measured one from the Crystallography Open Database", "before_relaxation": {"space_group": "Pbcn", "cell": {"a": 14.032, "b": 5.687, "c": 5.033}, "sites": [["Ni", "4c", 0, 0.1554, 0.25], ["Nb", "8d", 0.1591, 0.319, 0.745], ["O", "8d", 0.079, 0.117, 0.912], ["O", "8d", 0.094, 0.391, 0.425], ["O", "8d", 0.243, 0.378, 0.078]]}}, "measured": ["Measured at an unlisted temperature: a = 14.032 Å, b = 5.687 Å and c = 5.033 Å (Wichmann and Müller-Buschbaum, Zeitschrift für anorganische und allgemeine Chemie, 1983; COD 2002316). The relaxed volume is 2.9% smaller. In the measured cell, the relaxed fractional coordinates put every atom within 0.03 Å of its measured place."], "notes_on_the_results": {"notes": ["Relaxed NiNb₂O₆: space group Pbcn, 36 atoms in the primitive cell, 10.84 Å³ per atom, 5.80 g/cm³", "Neighbours: Ni has 6 O (2 at 2.02, 2 at 2.03 and 2 at 2.06 Å) [NiO₆ octahedron, angles 83 to 99°]. Nb has 6 O at 1.80 to 2.25 Å [NbO₆ octahedron, uneven bonds, angles 76 to 106°]. O1 has 1 Nb at 1.80 Å and 2 Ni at 2.02 and 2.03 Å. O2 has 2 Nb at 1.89 and 2.05 Å and 1 Ni at 2.06 Å. O3 has 3 Nb (1 at 1.94, 1 at 2.05 and 1 at 2.25 Å). The shortest Ni–Ni distance is 3.03 Å, Nb–Nb 3.22 Å and Ni–Nb 3.44 Å.", "Formation energy: −2.555 eV per atom, from ferromagnetic fcc Ni (space group Fm-3m), bcc Nb (space group Im-3m) and O₂ molecules.", "Magnetism: undecided, since HSEsol can't rank its best parallel and opposed orders. The results here are for the one that is ferromagnetic, with a net moment of 2.00 μB per formula unit (μ₀M = 0.239 T). The moments within atomic spheres, whose radii are about 0.4 of each atom's shortest bond and so grow with it, are Ni 1.70, O1 0.06 μB. r²SCAN searched the magnetic orders from 12 collinear starts, and its best with opposed spins was then relaxed in HSEsol too. In HSEsol that lies 0.4 meV per Ni above parallel spins, which is too little to rank them. r²SCAN favours opposed spins, so an order that wasn't run in HSEsol may lie lower than either. So that difference isn't given as the energy between orders. In r²SCAN itself, the best order with opposed spins lies 0.3 meV per Ni below parallel spins.", "r²SCAN had relaxed the crystal to 11.12 Å³ per atom.", "Band gap (HSEsol): 4.05 eV, from the top of the valence bands at a point near k = (0, 0, 0.29) in the majority spin to the bottom of the conduction bands at a point near k = (0, 0, 0.19) in the other. At their nearest, the two edges' k-points lie 0.12 Å⁻¹ apart. The least direct gap within one spin is 4.35 eV, at a point near k = (0, 0, 0.14). On this structure r²SCAN's gap is 2.46 eV, from a point near k = (0, 0.33, 0.19) to a point near k = (0, 0, 0.19), and its least direct gap within one spin is 2.48 eV. Here k is in the reciprocal axes of the conventional cell."]}, "run_times": {"this_calculation": ["The learned potential PET-OMat, first guess at the structure, which DFT may not use (36 atoms): 10 s on 4 vCPUs (AMD EPYC).", "r²SCAN single point, 10 runs: from 13 s (36 atoms, 6 k-points, spin-polarised) to 93 s (36 atoms, 18 k-points, spin-polarised, light settings) on 4 vCPUs, summing to 10 min.", "r²SCAN single point, 14 runs (spin-polarised): from 6 s (36 atoms, 18 k-points, light settings) to 58 s (36 atoms, 96 k-points) on 16 vCPUs, summing to 6.0 min.", "r²SCAN relaxation (36 atoms, 24 k-points, spin-polarised, 6 steps): 13 s on 16 vCPUs (AMD EPYC).", "HSEsol single point, 2 runs (36 atoms, 6 k-points, spin-polarised): 2.8 to 3.0 min each on 16 vCPUs (Intel Xeon).", "HSEsol single point, 2 runs (72 atoms, 3 k-points, spin-polarised): 3.7 to 12 min each on 32 vCPUs (AMD EPYC).", "PBEsol+U single point (36 atoms, 9 k-points, spin-polarised): 25 s on 4 vCPUs (Intel Xeon Platinum 8259CL).", "PBEsol+U single point (72 atoms, 9 k-points, spin-polarised): 20 s on 16 vCPUs (AMD EPYC).", "HSEsol relaxation (36 atoms, 6 k-points, spin-polarised, 7 steps): 16 min on 16 vCPUs (Intel Xeon).", "HSEsol relaxation (72 atoms, 3 k-points, spin-polarised, 7 steps): 22 min on 32 vCPUs (Intel Xeon).", "r²SCAN single point with band energies, 2 runs (36 atoms, 100 k-points, spin-polarised): 44 s (bands at 35 k-points) and 50 s (bands at 79 k-points) on 16 vCPUs.", "HSEsol single point with band energies (36 atoms, 18 k-points, bands at 4 k-points, spin-polarised): 10 min on 16 vCPUs (Intel Xeon).", "Together these used 32 vCPU-hours."]}}